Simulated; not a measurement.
{"formula": "C22H20Ag2F6N4O6S2", "space_group": "P-1", "property": "band gap under pressure", "method": {"name": "r²SCAN+rVV10, from cells of slightly less and more volume with the shape and atoms relaxed, at 0 K", "program": "dft", "known_error": "In our tests of r²SCAN on nine mostly stiff crystals without moments, the gap's dE/d ln V was on average 1.0 eV from the measured one and its dE/dP 7 meV per GPa, though a soft crystal's error per GPa can be many times that."}, "notes": ["Its molecules, chains or layers are only weakly bound to one another, so the modulus, and any slope per GPa, is rough.", "The remaining notes are on the crystal's structure and ground state.", "r²SCAN+rVV10 puts Cu's and Ag's filled d levels too high, so such a compound's gap is typically 0.6 to 1.1 eV too narrow, and can close."], "structure": {"cell": {"a": 7.692, "b": 8.94, "c": 10.012, "alpha": 76.92, "beta": 84.91, "gamma": 69.18}, "sites": [["Ag", "2i", 0.1168, 0.1476, 0.3836], ["C", "2i", 0.1497, 0.3203, 0.9664], ["C", "2i", 0.1974, 0.5479, 0.8039], ["C", "2i", 0.2154, 0.181, 0.0679], ["C", "2i", 0.2299, 0.5679, 0.3554], ["C", "2i", 0.2691, 0.4053, 0.9078], ["C", "2i", 0.3985, 0.1253, 0.1136], ["C", "2i", 0.4543, 0.3485, 0.95], ["C", "2i", 0.4576, 0.8903, 0.6124], ["C", "2i", 0.4645, 0.9758, 0.2261], ["C", "2i", 0.4826, 0.7911, 0.9477], ["C", "2i", 0.4839, 0.8594, 0.4688], ["O", "2i", 0.0804, 0.8642, 0.4021], ["O", "2i", 0.1131, 0.2523, 0.691], ["O", "2i", 0.1255, 0.8313, 0.1637], ["N", "2i", 0.1295, 0.665, 0.722], ["N", "2i", 0.4277, 0.0154, 0.3654], ["H", "2i", 0.009, 0.3615, 0.9298], ["H", "2i", 0.126, 0.1108, 0.1092], ["H", "2i", 0.3103, 0.9585, 0.6309], ["H", "2i", 0.3378, 0.8375, 0.9175], ["H", "2i", 0.3701, 0.2106, 0.5493], ["H", "2i", 0.3864, 0.0888, 0.7851], ["H", "2i", 0.3898, 0.8939, 0.2213], ["H", "2i", 0.3981, 0.7898, 0.4558], ["H", "2i", 0.4525, 0.5883, 0.0978], ["H", "2i", 0.5028, 0.2263, 0.3142], ["S", "2i", 0.0612, 0.7765, 0.2998], ["F", "2i", 0.1882, 0.4979, 0.4797], ["F", "2i", 0.2267, 0.4753, 0.2668], ["F", "2i", 0.4049, 0.5665, 0.357]], "relaxed_in": "r²SCAN+rVV10", "starting_structure": "a measured one from the Crystallography Open Database"}, "values": {"gap_slope_with_pressure_meV_per_GPa": -77.5, "gap_slope_with_log_volume_eV": 1.17, "least_direct_gap_slope_with_log_volume_eV": 1.1, "hydrostatic_bulk_modulus_GPa": 15.1}, "ground_state": {"method": "r²SCAN+rVV10", "program": "dft", "energy_above_hull_meV_per_atom": 322, "band_gap_eV": 3.05, "magnetic_order": "none"}, "notes_on_the_results": {"notes": ["With 2% less and more volume (steps of 0.02 in ln V), and the shape and atoms relaxed, the pressure changes by +0.33 and −0.27 GPa, which is a bulk modulus of 15.1 GPa. Each 1% of volume changes a by 0.56%, b by 0.44% and c by 0.16%, and the angles too.", "The r²SCAN+rVV10 gap changes by −23 meV when squeezed and by +23 meV when stretched, so dE/d ln V is 1.17 eV and dE/dP is −77.5 meV per GPa.", "The least direct gap changes by −22 meV when squeezed and by +22 meV when stretched, so its dE/d ln V is 1.10 eV and its dE/dP is −72.9 meV per GPa.", "The remaining notes are on the crystal's structure and ground state.", "Its volume ends 5% smaller than in the measured structure from which it began. The calculation leaves out thermal and zero-point expansion."]}, "run_times": {"this_property": ["r²SCAN+rVV10 relaxation in a fixed cell, 11 runs (62 atoms, 75 k-points): from 41 s (1 step) to 3.7 min (9 steps) on 16 vCPUs, summing to 20 min.", "r²SCAN+rVV10 single point with band energies, 3 runs (62 atoms, 18 k-points, bands at 66 k-points): 24 to 35 s each on 16 vCPUs (AMD EPYC), summing to 86 s.", "Together these used 5.7 vCPU-hours."]}}